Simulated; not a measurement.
{"formula": "HfTaC2", "space_group": "P4/mmm", "property": "Bader charges", "method": {"name": "r²SCAN, with Bader's analysis of the density", "program": "our DFT code", "known_error": "In our tests on over 100 crystals, our DFT code's and VASP's mean charges of an element differed by 0.01 e in the median, and by about 0.3 e at most, in perchlorates, where our DFT code's match a calculation with all the electrons."}, "notes": ["A Bader charge is not an oxidation state: in a salt it's usually smaller, and in an alloy it also counts how the atoms share the space.", "Our own script averages the atoms' charges, and gives any maximum of the density on a bond between two like atoms of a non-metal or metalloid to those atoms.", "Electrons between the atoms, as in an electride, count as an atom's unless the density has a maximum there.", "The values leave out spin–orbit coupling."], "structure": {"cell": {"a": 3.216, "c": 4.529}, "sites": [["Hf", "1a", 0, 0, 0], ["Ta", "1d", 0.5, 0.5, 0.5], ["C", "1b", 0, 0, 0.5], ["C", "1c", 0.5, 0.5, 0]], "relaxed_in": "r²SCAN", "starting_structure": "a calculated one from the Open Quantum Materials Database"}, "values": {"mean_charges_e": {"Hf": 2.05, "Ta": 2.01, "C": -2.03}, "mean_basin_volumes_Å3": {"Hf": 10.5, "Ta": 11.2, "C": 12.5}}, "ground_state": {"method": "r²SCAN", "program": "our DFT code", "energy_above_hull_meV_per_atom": 27, "magnetic_order": "none"}, "notes_on_the_results": {"notes": ["The remaining notes are on the crystal's structure and ground state.", "The crystal lies 27 meV per atom above another structure of this formula, one from the Materials Project in space group R-3m."]}, "run_times": {"this_property": ["Our DFT code, r²SCAN single point with Bader charges (4 atoms, 4,500 k-points): 17 s on 4 vCPUs (AMD EPYC)."]}}